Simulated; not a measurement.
{"formula": "SrPbTe2", "space_group": "R-3m", "property": "refractive index and optical absorption", "method": {"name": "r²SCAN with spin–orbit coupling, by independent particles, with the shift that would give HSE06's gap without the coupling, and without excitons, local fields or phonons", "program": "dft", "known_error": "In our tests it missed 15 measured gaps of compounds of Tl, Pb or Bi by 0.4 eV on average, mostly too low, and eight refractive indices were 4% too high."}, "notes": ["Each transition is smeared by 0.1 eV, which limits how well an onset is placed.", "The remaining notes are on the crystal's structure and ground state.", "Without spin–orbit coupling, the gap in r²SCAN+rVV10 of a compound of Pb, Bi or Po can be far wider than the real one, as it is in PbTe and Bi₂Te₃.", "With spin–orbit coupling a gap in r²SCAN+rVV10 is usually too narrow, so it needn't be nearer the real one than the gap without."], "caution": "Some of these results are doubtful; see the notes after them.", "structure": {"cell": {"a": 4.656, "c": 22.913}, "sites": [["Sr", "3a", 0, 0, 0], ["Pb", "3b", 0, 0, 0.5], ["Te", "6c", 0, 0, 0.2483]], "relaxed_in": "r²SCAN+rVV10", "starting_structure": "a calculated one from the Alexandria database"}, "values": {"refractive_index_at_long_wavelengths": 3.16, "electronic_permittivity": 10.0, "refractive_index_at_589_nm": 3.74, "birefringence_at_long_wavelengths": 0.143, "birefringence_at_589_nm": 0.008, "abbe_number": null, "onset_of_direct_absorption_at_1_per_μm_eV": 1.41, "onset_above_band_gap_eV": 0.11, "onset_of_direct_absorption_at_10_per_μm_eV": 1.94, "direct_absorption_at_589_nm_per_μm": 14, "efficiency_of_an_ideal_solar_cell_0.5_μm_thick_by_direct_absorption_percent": 29.9}, "ground_state": {"method": "r²SCAN+rVV10", "program": "dft", "energy_above_hull_meV_per_atom": 27, "magnetic_order": "none"}, "notes_on_the_results": {"notes": ["Every transition is moved up by 0.17 eV, which without the coupling would make the least direct gap 2.14 eV, as in HSE06. The coupling narrows r²SCAN's least direct gap by 0.84 eV, to 1.13 eV, which the shift makes 1.30 eV. It narrows r²SCAN's band gap by 0.84 eV, and the same change turns the 2.14 eV in HSE06 into 1.30 eV.", "Some polarisation reaches 1 per μm at 1.37 eV, and at 1.80 eV all of them do, a spread of 0.43 eV. By axis, it is first reached at 1.37 eV across c and 1.80 eV along c.", "Up to 8 eV, the mean ε₂, smoothed by 0.1 eV, has peaks of 17 at 3.3 eV and 17 at 4.3 eV.", "Light of 589 nm lies above the direct gap, so the index there is the real part of a complex one, which we haven't tested and which can change fast with the wavelength. The mean index rises by 0.1430 from 656 to 486 nm, for an Abbe number of 19.2, which doesn't count, since the crystal absorbs at or near those wavelengths.", "Sunlight (AM1.5G) offers 35.8 mA/cm² above the band gap of 1.30 eV, of which a film 500 nm thick on a mirror, with no reflection at its front, absorbs 32.4. With only the radiative loss of a perfect absorber with that gap, a film's efficiency would be 29.9%.", "Without the coupling, by the same functional and shift, absorption would reach 1 per μm at 2.38 eV, which is 0.24 eV above its band gap of 2.14 eV; the index at 589 nm would be 3.52; a film's efficiency would be 14.3%.", "The remaining notes are on the crystal's structure and ground state.", "Another structure of this formula, one from OQMD in space group P4/mmm, lies 18 meV per atom below the crystal."]}, "run_times": {"this_property": ["r²SCAN single point, 2 runs (4 atoms): 6 s (64 k-points) and 11 s (256 k-points) on 4 vCPUs (Intel Xeon).", "r²SCAN single point with band energies, 2 runs (4 atoms, 64 k-points): 7 s (bands at 7 k-points) and 10 s (bands at 48 k-points) on 4 vCPUs (Intel Xeon).", "HSE06 single point with band energies (4 atoms, 64 k-points, bands at 2 k-points): 11 s on 16 vCPUs (Intel Xeon).", "r²SCAN+SOC single point with band energies (4 atoms, 64 k-points, with a search for the band edges over many further k-points): 7 s on 16 vCPUs (Intel Xeon).", "r²SCAN+SOC single point with independent-particle optics (4 atoms, 108 k-points, 13,500-point k-mesh for the optics, 118 bands): 7.4 min on 16 vCPUs (Intel Xeon).", "r²SCAN single point with independent-particle optics (4 atoms, 108 k-points, 13,500-point k-mesh for the optics, 59 bands): 44 s on 16 vCPUs (Intel Xeon).", "r²SCAN single point with independent-particle optics (4 atoms, 108 k-points, 59 bands, k·p interpolation between the k-points): 40 s on 4 vCPUs (Intel Xeon).", "Together these used 2.3 vCPU-hours."]}}